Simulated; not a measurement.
{"formula": "TiV2Te6", "space_group": "C2/m", "property": "magnetic ground state among collinear orders", "method": {"name": "r²SCAN+rVV10", "program": "dft", "known_error": "On metals of V to Ni other than oxides and halides in our tests, it told rightly whether a magnet has a net moment or is an antiferromagnet in 82 of 96, made strong magnets' net moments 14% too large on average, and gave moments to 13 of 22 that have no magnetic order. Its competing phases and elements may have used any of our builds. Put on one zero, their energies agreed within 0.13 meV per atom in nine of ten, but about one magnetic run in fifty ended in another state."}, "notes": ["The moments are spins alone, and a site's is that within a sphere whose radius is about 0.4 of its atom's shortest bond.", "A label such as Te1 counts that element's sites, in the structure's order.", "The values with spin–orbit coupling rest on a further run, with no atom moved and the spins started along c. All the others leave it out.", "The polarisation is averaged over about 0.1 eV.", "Moments that are too large can reverse the polarisation's sign, as they do in iron.", "In our tests, without rVV10, r²SCAN made most magnetic metals' net moments too large, a few by over half. A weak moment can be several times too large, and even a large one may not be real."], "caution": "Some of these results are doubtful; see the notes after them.", "structure": {"cell": {"a": 14.551, "b": 3.678, "c": 9.233, "beta": 106.85}, "sites": [["Ti", "2a", 0, 0, 0], ["V", "4i", 0.3451, 0, 0.6832], ["Te", "4i", 0.0179, 0, 0.3077], ["Te", "4i", 0.2999, 0, 0.3706], ["Te", "4i", 0.3571, 0, 0.981]], "relaxed_in": "r²SCAN+rVV10", "starting_structure": "a calculated one, made by putting other elements into a structure from the Materials Project or the Crystallography Open Database and relaxing it with the learned potential PET-OMat"}, "values": {"magnetic_order": "ferromagnetic", "kind_of_order_is_decided_in_this_method": false, "net_moment_μB_per_formula_unit": 3.16, "magnetisation_T": 0.16, "site_moments_μB": {"Ti": 0.19, "V": 1.69, "Te1": -0.12, "Te2": -0.11, "Te3": -0.06}, "spin_polarisation_at_fermi_level_percent": 43, "with_spin_orbit": {"sizes_of_spin_moments_μB": {"Ti": 0.2, "V": 1.71}, "net_spin_moment_μB_per_formula_unit": 3.26}, "without_it_on_the_same_k_points": {"sizes_of_spin_moments_μB": {"Ti": 0.2, "V": 1.7}, "net_spin_moment_μB_per_formula_unit": 3.22}, "list_of_orders": [{"order": "parallel spins", "energy_meV_per_magnetic_atom": 0}, {"order": "spins opposed in none of the V–V pairs at 3.68 Å, none at 4.14 Å, none at 6.26 Å and all at 6.36 Å", "energy_meV_per_magnetic_atom": 4.3}, {"order": "spins opposed in none of the V–V pairs at 3.68 Å, none at 4.14 Å, all at 6.26 Å and none at 6.36 Å", "energy_meV_per_magnetic_atom": 28}, {"order": "spins opposed in none of the V–V pairs at 3.68 Å, none at 4.14 Å, all at 6.26 Å and all at 6.36 Å", "energy_meV_per_magnetic_atom": 29}, {"order": "spins opposed in all of the V–V pairs at 3.68 Å, half at 4.14 Å, all at 6.26 Å and all at 6.36 Å", "energy_meV_per_magnetic_atom": 37}]}, "ground_state": {"method": "r²SCAN+rVV10", "program": "dft", "energy_above_hull_meV_per_atom": 67}, "notes_on_the_results": {"notes": ["By their coarse meshes of k-points, the list's energies can be several meV off.", "The magnetic order is undecided, since the lowest states are too close to rank with confidence. One of them has opposed spins and no net moment, and the values are for another.", "This is the lowest state found from 19 collinear starts. The list's distances and energies, per V, are from rougher runs with fewer k-points, on the structure relaxed from parallel spins. With the two compared states relaxed and with the full k-points, the best other state lies 3.3 meV per V higher. The list leaves out further states, from +35 up."]}}